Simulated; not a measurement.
{"formula": "ZnSeO3·H2O", "space_group": "P2_1/c", "property": "Seebeck coefficient against doping and temperature", "of": {"carriers": "holes"}, "method": {"name": "Boltzmann equation at a constant relaxation time, on r²SCAN's bands with spin–orbit coupling and without rVV10", "program": "The DFT code and BoltzTraP2 26.3.1", "known_error": "In our only tests with gaps over 1 eV in r²SCAN, on three oxides and TiCoSb, whose gaps reach 2.2 eV, it fell short of all 14 measured coefficients, typically by a third. Our checks add no k-points between the lines that a note describes, so a value can occasionally be off by several times what they show, above all where many bands cross near an edge, as in a supercell."}, "notes": ["Each mass is that of one parabolic band with as many holes and the same conductivity or Seebeck coefficient.", "The values without an axis are for grains of all orientations side by side. In so low a symmetry the axes are the conductivity's principal ones, which are found anew at each doping and temperature.", "While one sign of carrier conducts, the coefficient depends on how the relaxation time changes with energy, and not on its length. The second set of values has scattering in proportion to the density of states, which in doped crystals missed measurements by more, nearly always falling short, and sometimes had the wrong sign.", "Doping only moves the Fermi level in the static crystal's bands, which is crude at 10²¹ per cm³. Phonon drag and polarons are left out, and whether the crystal can be so doped or so heated isn't calculated.", "The remaining notes are on the crystal's structure and ground state.", "The gap in r²SCAN+rVV10 is typically 20 to 30% too narrow, by our tests."], "caution": "Some of these results are doubtful; see the notes after them.", "structure": {"cell": {"a": 4.746, "b": 12.821, "c": 7.254, "beta": 128.81}, "sites": [["Zn", "4e", 0.197, 0.2318, 0.3811], ["H", "4e", 0.2701, 0.6088, 0.9535], ["H", "4e", 0.442, 0.627, 0.2183], ["Se", "4e", 0.3792, 0.598, 0.614], ["O", "4e", 0.0435, 0.6286, 0.6215], ["O", "4e", 0.2663, 0.1764, 0.6677], ["O", "4e", 0.2932, 0.6718, 0.3833], ["O", "4e", 0.4993, 0.1101, 0.3863]], "relaxed_in": "r²SCAN+rVV10", "starting_structure": "a calculated one from the Materials Project"}, "values": {"net_doping_per_cm3": [1e+18, 1e+19, 1e+20, 1e+21], "seebeck_coefficient_microvolt_per_K": {"300 K": [720, 522, 325, 140], "600 K": [793, 594, 396, 202], "900 K": [827, 629, 431, 233]}, "seebeck_coefficient_with_scattering_by_density_of_states_microvolt_per_K": {"300 K": [678, 479, 284, 111], "600 K": [763, 564, 367, 177], "900 K": [809, 610, 412, 218]}, "seebeck_coefficient_by_axis_microvolt_per_K": {"best conducting": {"300 K": [707, 509, 312, 124], "600 K": [null, null, null, null], "900 K": [837, 639, 441, 247]}, "second": {"300 K": [720, 522, 325, 140], "600 K": [794, 596, 398, null], "900 K": [null, null, null, null]}, "third": {"300 K": [770, 572, 374, 186], "600 K": [847, 648, 449, 248], "900 K": [860, 662, 463, 258]}}, "conductivity_over_relaxation_time_1e18_per_ohm_m_s": {"300 K": [0.01, 0.1, 1.0, 9.2], "600 K": [0.0084, 0.084, 0.83, 7.9], "900 K": [0.0071, 0.071, 0.71, 6.8]}, "conductivity_over_relaxation_time_by_axis_1e18_per_ohm_m_s": {"best conducting": {"300 K": [0.015, 0.15, 1.4, 12], "600 K": [null, null, null, 9.6], "900 K": [0.0089, 0.089, 0.88, 8.6]}, "second": {"300 K": [0.012, 0.12, 1.2, 11], "600 K": [0.01, 0.1, 1.0, null], "900 K": [null, null, null, null]}, "third": {"300 K": [0.0036, 0.036, 0.37, 4.0], "600 K": [0.0046, 0.046, 0.47, 4.8], "900 K": [0.0049, 0.049, 0.49, 4.8]}}, "fermi_level_below_the_valence_band_top_eV": {"300 K": [-0.16, -0.1, -0.03, 0.04], "600 K": [-0.37, -0.25, -0.13, 0.01], "900 K": [-0.59, -0.42, -0.24, -0.04]}, "conductivity_mass_in_electron_masses": {"300 K": [2.8, 2.8, 2.8, 3.1], "600 K": [3.4, 3.4, 3.4, 3.6], "900 K": [4.0, 4.0, 4.0, 4.1]}, "seebeck_mass_in_electron_masses": {"300 K": [5.8, 5.8, 5.8, 5.5], "600 K": [5.1, 5.1, 5.1, 4.9], "900 K": [4.4, 4.4, 4.4, 4.2]}, "highest_power_factor_over_relaxation_time_1e10_W_per_m_K2_s": {"300 K": 18, "600 K": 32, "900 K": 37}, "doping_at_that_power_factor_per_cm3": {"300 K": 7e+20, "600 K": 1e+21, "900 K": 1e+21}, "seebeck_coefficient_at_that_power_factor_microvolt_per_K": {"300 K": 162, "600 K": 202, "900 K": 233}, "gap_of_these_bands_eV": 4.79}, "ground_state": {"method": "r²SCAN+rVV10", "program": "dft", "energy_above_hull_meV_per_atom": 4, "magnetic_order": "none"}, "notes_on_the_results": {"notes": ["The bands have a gap of 4.79 eV, against a gap of 4.80 eV without spin–orbit coupling.", "The sums count the calculated bands' states within 1.2 eV of the band edges, with BoltzTraP2's limit on the Fermi function's argument (fd._FD_XMAX) set to 60. For the second set, our script finds the mean squared velocity at each energy in bins of 0.005 meV, on up to eight randomly shifted k-meshes.", "BoltzTraP2 interpolated the bands from 855 k-points that symmetry leaves distinct, and misses further points near the edges by about 1 meV. The crystal's lattice planes lie up to 12.8 Å apart, so each k-point near a band edge was put on a line of 16 across the zone, at right angles to those planes. As a check, the sums were repeated with lines of half as many, and with a Fourier series that is smoother from one line to the next, each time with other random shifts. That changes the given tables of Seebeck coefficients and conductivities by 5% or less, with a coefficient's size taken as at least 86 μV/K and at most 500. Any that it changes by over 5%, or doesn't give, is null, as is an axis's coefficient wherever its conductivity is. So is any mass or power factor that rests on one, or itself changes by over 10%, or whose best doping isn't settled.", "The highest power factor is sought among the dopings of 10¹⁷ to 10²¹ per cm³ that give the coefficient the carriers' own sign, and leave the Fermi level within 0.5 eV of the gap. At 600 and 900 K it is still rising at one of those limits."]}, "run_times": {"this_property": ["r²SCAN single point (32 atoms, 30 k-points): 24 s on 4 vCPUs (AMD EPYC).", "r²SCAN single point (32 atoms, 112 k-points): 17 s on 16 vCPUs (AMD EPYC).", "r²SCAN single point with band energies, 3 runs (32 atoms, 30 k-points): from 11 s (bands at 27 k-points) to 16 s (bands at 99 k-points) on 16 vCPUs (AMD EPYC), summing to 41 s.", "r²SCAN+SOC single point with band energies, 3 runs (32 atoms, 30 k-points): from 45 s to 1.9 min (both of those: bands at 100 k-points) on 16 vCPUs, summing to 3.8 min.", "r²SCAN+SOC single point with band energies, 4 runs (32 atoms, 30 k-points): from 94 s to 5.1 min (both of those: bands at 163 k-points) on 16 vCPUs (Intel Xeon), summing to 14 min.", "BoltzTraP2, band interpolation and Boltzmann transport, 3 runs (32 atoms, 21 bands): from 34 s (475 irreducible k-points) to 56 s (855 irreducible k-points) on 4 vCPUs (AMD EPYC), summing to 2.3 min.", "Together these used 5.2 vCPU-hours."]}}